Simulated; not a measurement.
{"formula": "SnS2", "space_group": "P6_3mc", "property": "second-order optical susceptibility", "method": {"name": "r²SCAN perturbation theory to third order, for the electrons at low frequency with the ions held, on the structure from r²SCAN+rVV10", "program": "The DFT code, with our own scripts for the figures over directions", "known_error": "In our tests on 17 crystals with gaps over 1.5 eV in r²SCAN, a main entry was typically 15% from the one measured with infrared light and at worst 3 times it, in NaNO₂, and small entries were far rougher."}, "notes": ["The response has local fields but no excitons, and keeps r²SCAN's own gap, which is about 1.7 eV on its k-mesh, though a mesh can miss the band edges.", "d is half of χ⁽²⁾, in Voigt's notation with x along a and z along c. Symmetry, and Kleinman's at low frequency, gives the entries that aren't listed, and all change sign in the inverted crystal.", "A powder's d is Kurtz and Perry's root mean square over orientations, which ignores phase matching. The largest d is a size, without its sign.", "Where a cation has a lone pair, as Pb, Bi and Sn can, r²SCAN can greatly overstate the polar distortion, as it did in PbTiO₃ and Sn₂P₂S₆.", "The values leave out spin–orbit coupling.", "The remaining notes are on the crystal's structure and ground state.", "The gap in r²SCAN+rVV10 is typically 20 to 30% too narrow, by our tests."], "values": {"powder_d_pm_per_V": 9.35, "largest_d_with_pump_and_harmonic_polarised_alike_pm_per_V": 11.1, "light_polarised_for_that_d": "at θ = 50° from z, at any φ", "d_pm_per_V": {"d31": -8.67, "d33": -4.99}, "refractive_indices_for_light_polarised": {"across c": 2.726, "along c": 2.257}, "miller_ratio_pm_per_V": 0.052}, "measured": ["Measured on SnS2 (P-3m1): refractive index 2.85 (in the basal plane).", "Measured on SnS2 (P-3m1): refractive index 2.16 (along c).", "Measured on SnS2 (CdI2 type, P-3m1): refractive index 2.72 (single crystal, at 2100 nm, in the basal plane, 300 K, reflectivity)."], "structure": {"cell": {"a": 3.661, "c": 11.942}, "sites": [["Sn", "2b", "1/3", "2/3", 0], ["S", "2a", 0, 0, 0.1227], ["S", "2b", "1/3", "2/3", 0.3774]], "relaxed_in": "r²SCAN+rVV10", "starting_structure": "a calculated one from the Materials Project"}, "ground_state": {"method": "r²SCAN+rVV10", "program": "dft", "energy_above_hull_meV_per_atom": 0, "magnetic_order": "none"}, "notes_on_the_results": {"notes": ["Miller's ratio is the powder's d over the cube of the mean linear susceptibility. The run bounds its own numerical error at 0.04 pm/V in an entry of d."]}, "run_times": {"this_property": ["r²SCAN DFPT Raman tensors and χ⁽²⁾ with their ground state (6 atoms, 98 k-points, 576-point k-mesh for the field's response in a reduced basis): 3.6 min on 16 vCPUs (AMD EPYC)."]}}